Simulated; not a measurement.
{"formula": "CuAuZn2", "space_group": "Fm-3m", "property": "Raman spectrum", "method": {"name": "harmonic modes at Γ, from force constants by perturbation theory in r²SCAN", "program": "The DFT code, with our own scripts for the modes and their symmetries", "known_error": "In our tests on 8 metals, half of 23 measured Raman lines were met within 2.1%, but three were 13 to 15% off."}, "notes": ["The lines' areas aren't calculated.", "The k-points can move a metal's low modes far: in our tests a denser mesh raised one by half in one metal, and made a large imaginary one real in another.", "The values leave out spin–orbit coupling.", "The remaining notes are on the crystal's structure and ground state.", "A real form can lie above another if it is made at high pressure or temperature. DFT can also misrank two forms, as r²SCAN puts rutile above anatase, and hcp Co above bcc."], "caution": "Some of these results are doubtful; see the notes after them.", "values": {"lines_allowed_by_symmetry": 1, "strongest_line_cm-1": 156, "strongest_line_percent_of_area": null, "strongest_line_efficiency_1e-9_per_cm_per_sr": null, "total_efficiency_1e-9_per_cm_per_sr": null, "lines": [{"frequency_cm-1": 156, "symmetry": "T2g", "kinetic_energy_and_motion": "Zn 100%"}], "optical_modes_by_where_symmetry_allows_them": {"Raman": "T2g", "infrared": "2T1u"}}, "structure": {"cell": {"a": 6.094}, "sites": [["Cu", "4a", 0, 0, 0], ["Au", "4b", 0.5, 0.5, 0.5], ["Zn", "8c", 0.25, 0.25, 0.25]], "relaxed_in": "r²SCAN", "starting_structure": "a measured one from the Crystallography Open Database"}, "ground_state": {"method": "r²SCAN", "program": "dft", "energy_above_hull_meV_per_atom": 15, "magnetic_order": "none"}, "notes_on_the_results": {"notes": ["In r²SCAN the crystal has no gap, so any laser would be in resonance.", "Its harmonic spectrum, by frozen waves, has a mode of 22i cm⁻¹ at X, so the crystal may distort at 0 K, and all of this is for the undistorted structure.", "The remaining notes are on the crystal's structure and ground state.", "The crystal lies 15 meV per atom above another structure of this formula, one from Alexandria in space group I-4m2."]}, "run_times": {"this_property": ["r²SCAN DFPT Γ-point phonons with their ground state (4 atoms, 15×15×15 k-mesh): 2.4 min on 16 vCPUs (Intel Xeon)."]}}